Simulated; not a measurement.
{"subject": "A step of wet etching: the Si–N bond of Si(NH₂)₃–NHSi(OH)₃, attacked in water by water, helped by H₃PO₄, with 3 further water molecules", "context": "The cluster is a free molecule that stands for one site of silicon nitride, with no lattice to hold it. The etchant is met in hot phosphoric acid. Clusters and etchants are crossed systematically, so this needn't be a workable etch, and one step's rate isn't a film's etch rate.", "cluster_smiles": "N[Si:1](N)(N)[NH:2][Si](O)(O)O", "etchant_smiles": "[OH2:3].OP(O)(O)=O", "numbered_atoms": "1 is the centre, 2 leaves it, and 3 or an atom like it attacks. Protons on N, O, S and halogens are free to move, so the names are of the starting forms.", "total_charge": 0, "method": {"search": "A learned potential (OrbMol-v2), with a correction for the solvent that we fitted to DFT, searched at random for the complexes, intermediates and saddles, with protons passing directly or by way of the other molecules. It kept only paths on which the named etchant breaks the named bond, though a water may bind the centre too, and which leave the cluster's other bonds whole. So an attack by another of the molecules, on another bond or on a capping group may be faster. Most of that search ran on a quicker network that we taught to copy the potential, which then refined the lowest. All structures are closed shells, so no path by way of radicals, or of the solid's own electrons and holes, was searched.", "structures_and_vibrations": "B3LYP-D4 in PySCF, in a C-PCM continuum of water with SMD's radii (but at least 2 Å for metals), then converged the lowest candidates, followed each saddle downhill to both its ends by relaxations in short steps, and gave the vibrations, by differences of its forces. Its basis is def2-SVP on H to F, and def2-TZVP on heavier atoms without the main groups' f functions, with diffuse functions on N, chalcogens and halogens. Every structure, vibration and energy here is from DFT or beyond. ", "energies": "Final energies are single points by PySCF, in the def2-TZVPD basis with density fitting, in SMD's continuum of water at 25 °C, with SMD18's radii for Br and I and at least 2 Å for each metal. Elements past Kr have def2's scalar-relativistic core potentials, and there is no other relativity, no spin–orbit coupling and no counterpoise correction. The second continuum is C-PCM, with 1.2 times the van der Waals radii (1.32 Å for H, and at least 2.4 Å for metals) and no surface tensions. The values in a vacuum are on the same structures. There most ions with two or more negative charges don't bind their last electrons, which only the basis holds in. CCSD(T) is a composite estimate of its basis limit in a vacuum, with ωB97M-V's solvation energy added: Hartree–Fock in quadruple zeta, MP2's correlation extrapolated from triple and quadruple zeta (both by PySCF), and Psi4's DLPNO-CCSD(T) less its local MP2 in triple zeta, with its normal cut-offs, but for a tight one on pairs and looser ones on triples. The bases are jun-cc-pV(n+d)Z for H, B to F and Al to Cl, cc-pwCVnZ for the d block, and aug-cc-pwCVnZ less its highest diffuse shell for the heavier p block, with core potentials from Cu on. The d block's outer cores and the heavier p block's d shells are correlated, and other cores are frozen. On 14 small reactions of ours, the local approximation was 0.014 eV (0.6% of their mean size) from canonical CCSD(T) on average, and at most 0.04 eV (3%), and bound every complex a little too weakly.", "charges_and_bond_orders": "Charges, Wiberg's bond orders (both in intrinsic atomic orbitals) and frontier levels are ωB97M-V's in SMD. Atoms are numbered by their lines in that point's own structure, and angles are in degrees.", "free_energies": "A free energy adds to each method's energy the zero-point and thermal terms of a rigid rotor and harmonic oscillator, with Grimme's free-rotor entropy for soft modes, at 1 mol/L. Each state is the lowest arrangement that was found for it, with no symmetry number or entropy of conformers, so values are for one bond. Changes of conformer and of hydrogen bonds, the moves of protons away from an intermediate's centre or within the reactants' and products' complexes, and a metal's uptake of water are all taken to be fast.", "barriers_and_rates": "The barrier is the largest rise in free energy along the path, from the separate reactants, their complex, or any intermediate that is reached before that rise's top. B3LYP-D4, with estimated thermal terms, judges which minima off the path are so reached. But where such a minimum seemed deep enough to raise the barrier, and its way in lay within about 30 kJ/mol of that top, ωB97M-V at 25 °C settles it for all methods. Every method's barrier is along the path that is lowest by ωB97M-V, which needn't be its own lowest. Rates are Eyring's, with no tunnelling or recrossing. The continuum is that of pure water at 25 °C at every temperature, which is a rough stand-in for a hot or concentrated bath, and its own entropy is counted in the energy. Bringing molecules together costs a gas's entropy here, so a barrier from the separate reactants probably grows too fast with temperature, by roughly 15 kJ/mol in 100 K, and these rates give no reliable activation energy. One sort of minimum off the path doesn't count towards the barrier: one with another of the molecules on its centre, if breaking the named bond from there was found to be clearly easier than returning to the path."}, "known_errors": "These calculations missed their check against measurements, in every method. On 31 measured rates of molecules in water, ωB97M-V's barriers are 13 kJ/mol (17%) off on average, which is over a hundredfold in rate. It orders 49 of 53 clearly different pairs of molecules' rates rightly, but its differences are about as far off as the measured ones are large. Against 19 etch rates of Si, Ge and their compounds, each taken as one site's barrier, it's 27 kJ/mol (30%) off, and orders only 16 of 21 clear pairs rightly, so it doesn't predict selectivities. Its 22 activation energies are 30 kJ/mol (51%) too low on average. No molecule tested an oxidation, fluoride's attack on Si, or any bond of Si or Ge but Si–O, and nothing tested HfO₂, ZrO₂, a low-k film or any III–V compound but AlN. For Si–N bonds, ωB97M-V's barriers are 38 kJ/mol (40%) too low on average against six etch rates of silicon nitride, and they wrongly make it faster than silica in dilute HF. Water's own path also runs in such a bath, so a barrier above water's doesn't mean that this etchant slows the step. In our own tests, three new searches in place of the one, with an earlier and less thorough way of following them up, moved 102 barriers by 4 kJ/mol (6%) on average, 13 of them by over 10, and by at most 26. Converging and vibrating the structures again in a triple-zeta basis on every atom moved 21 smaller cases' barriers by 1.2 kJ/mol (1.4%) on average, and by at most 4. The forces leave out the grid's response. Adding it, on a finer grid, moved 34 structures' free energies by 0.3 kJ/mol on average (0.4% of a typical barrier), and by at most 3.", "separate_reactants": {"about": "The zero of every level is the cluster alone at 1 mol/L, and the etchant together with its waters at 1 mol/L, each in the continuum.", "cluster": {"centre": "Si2", "centre's_charge": 1.75, "centre's_neighbours": [{"atoms": "Si2–N5", "group": "NH(Si), which leaves", "length_ang": 1.739, "bond_order": 0.74, "charge": -1.22, "hydrogen_bonds_accepted": 0}, {"atoms": "Si2–N1", "group": "NH₂", "length_ang": 1.746, "bond_order": 0.73, "charge": -1.02, "hydrogen_bonds_accepted": 1, "angle_from_the_leaving_atom": 103}, {"atoms": "Si2–N3", "group": "NH₂", "length_ang": 1.714, "bond_order": 0.82, "charge": -1.06, "hydrogen_bonds_accepted": 0, "angle_from_the_leaving_atom": 120}, {"atoms": "Si2–N4", "group": "NH₂", "length_ang": 1.711, "bond_order": 0.84, "charge": -1.05, "hydrogen_bonds_accepted": 0, "angle_from_the_leaving_atom": 105}], "highest_filled_eV": -9.417, "lowest_empty_eV": 0.609}, "etchant_with_its_waters": {"molecules": "H₃PO₄ + 4 H₂O", "highest_filled_eV": -11.133}}, "mechanism": "associative: the centre takes a new group, and the bond breaks afterwards", "lowest_path_found": [{"point": "the reactants' complex", "molecules": "Si₂H₁₁N₄O₃⁺ + H₂PO₄⁻ + 4 H₂O", "free_energy_at_25_C_kJ_per_mol": {"ωB97M-V": -21.8, "PBE0-D3(BJ)": -32.4, "r²SCAN-D4": -31.2, "LC-ωPBE-D3(BJ)": -28.7, "ωB97M-V in C-PCM": -15.8}, "energy_without_thermal_terms_by_ωB97M-V_kJ_per_mol": -86.1, "centre": "Si2", "centre's_charge": 1.78, "centre's_neighbours": [{"atoms": "Si2–N5", "group": "NH(Si), which leaves", "length_ang": 1.7, "bond_order": 0.85, "charge": -1.2, "hydrogen_bonds_accepted": 0}, {"atoms": "Si2–N1", "group": "NH₂", "length_ang": 1.693, "bond_order": 0.88, "charge": -1.04, "hydrogen_bonds_accepted": 0, "angle_from_the_leaving_atom": 110}, {"atoms": "Si2–N3", "group": "NH₃", "length_ang": 1.826, "bond_order": 0.57, "charge": -0.81, "hydrogen_bonds_accepted": 0, "angle_from_the_leaving_atom": 112}, {"atoms": "Si2–N4", "group": "NH₂", "length_ang": 1.732, "bond_order": 0.77, "charge": -1.0, "hydrogen_bonds_accepted": 1, "angle_from_the_leaving_atom": 109}]}, {"point": "saddle 1", "what": "Between the two ends of its descents, Si2–O15 forms.", "unstable_mode_per_cm": "130i", "that_mode_mostly_changes": ["Si2–O15"], "free_energy_at_25_C_kJ_per_mol": {"ωB97M-V": 5.9, "PBE0-D3(BJ)": 3.1, "r²SCAN-D4": 0.3, "LC-ωPBE-D3(BJ)": 3.3, "ωB97M-V in C-PCM": 8.8}, "energy_without_thermal_terms_by_ωB97M-V_kJ_per_mol": -74.7, "centre": "Si2", "centre's_charge": 1.74, "centre's_neighbours": [{"atoms": "Si2–N5", "group": "NH(Si), which leaves", "length_ang": 1.714, "bond_order": 0.79, "charge": -1.21, "hydrogen_bonds_accepted": 0}, {"atoms": "Si2–N1", "group": "NH₂", "length_ang": 1.702, "bond_order": 0.85, "charge": -1.04, "hydrogen_bonds_accepted": 0, "angle_from_the_leaving_atom": 113}, {"atoms": "Si2–N3", "group": "NH₃", "length_ang": 1.908, "bond_order": 0.5, "charge": -0.77, "hydrogen_bonds_accepted": 0, "angle_from_the_leaving_atom": 99}, {"atoms": "Si2–N4", "group": "NH₂", "length_ang": 1.724, "bond_order": 0.8, "charge": -1.0, "hydrogen_bonds_accepted": 1, "angle_from_the_leaving_atom": 121}, {"atoms": "Si2–O15", "group": "O(P)", "length_ang": 2.407, "bond_order": 0.17, "charge": -1.01, "hydrogen_bonds_accepted": 1, "angle_from_the_leaving_atom": 87}]}, {"point": "intermediate 1", "what": "an adduct", "molecules": "Si₂H₁₃PN₄O₇ + 4 H₂O", "free_energy_at_25_C_kJ_per_mol": {"ωB97M-V": -32.7, "PBE0-D3(BJ)": -39.7, "r²SCAN-D4": -44.4, "LC-ωPBE-D3(BJ)": -40.0, "ωB97M-V in C-PCM": -25.8}, "energy_without_thermal_terms_by_ωB97M-V_kJ_per_mol": -122.3, "centre": "Si2", "centre's_charge": 1.73, "centre's_neighbours": [{"atoms": "Si2–N5", "group": "NH(Si), which leaves", "length_ang": 1.734, "bond_order": 0.77, "charge": -1.19, "hydrogen_bonds_accepted": 0}, {"atoms": "Si2–N1", "group": "NH₂", "length_ang": 1.743, "bond_order": 0.77, "charge": -1.0, "hydrogen_bonds_accepted": 1, "angle_from_the_leaving_atom": 122}, {"atoms": "Si2–N3", "group": "NH₃", "length_ang": 2.026, "bond_order": 0.41, "charge": -0.77, "hydrogen_bonds_accepted": 0, "angle_from_the_leaving_atom": 89}, {"atoms": "Si2–N4", "group": "NH₂", "length_ang": 1.779, "bond_order": 0.69, "charge": -0.97, "hydrogen_bonds_accepted": 1, "angle_from_the_leaving_atom": 121}, {"atoms": "Si2–O15", "group": "O(P)", "length_ang": 1.802, "bond_order": 0.48, "charge": -0.98, "hydrogen_bonds_accepted": 0, "angle_from_the_leaving_atom": 89}]}, {"point": "saddle 2", "what": "Between the two ends of its descents, H33 moves from O11 to O18 and H38 moves from O18 to N4.", "unstable_mode_per_cm": "865i", "that_mode_mostly_changes": ["O18–H33", "O11–H33"], "free_energy_at_25_C_kJ_per_mol": {"ωB97M-V": -32.8, "PBE0-D3(BJ)": -41.1, "r²SCAN-D4": -51.0, "LC-ωPBE-D3(BJ)": -40.4, "ωB97M-V in C-PCM": -29.8}, "energy_without_thermal_terms_by_ωB97M-V_kJ_per_mol": -106.5, "note": "By ωB97M-V, with the thermal terms, it lies under a neighbouring minimum, and so is no barrier from that side.", "centre": "Si2", "centre's_charge": 1.72, "centre's_neighbours": [{"atoms": "Si2–N5", "group": "NH(Si), which leaves", "length_ang": 1.739, "bond_order": 0.75, "charge": -1.2, "hydrogen_bonds_accepted": 0}, {"atoms": "Si2–N1", "group": "NH₂", "length_ang": 1.717, "bond_order": 0.83, "charge": -1.03, "hydrogen_bonds_accepted": 0, "angle_from_the_leaving_atom": 125}, {"atoms": "Si2–N3", "group": "NH₃", "length_ang": 2.038, "bond_order": 0.4, "charge": -0.77, "hydrogen_bonds_accepted": 0, "angle_from_the_leaving_atom": 89}, {"atoms": "Si2–N4", "group": "NH₂", "length_ang": 1.788, "bond_order": 0.66, "charge": -0.95, "hydrogen_bonds_accepted": 1, "angle_from_the_leaving_atom": 116}, {"atoms": "Si2–O15", "group": "O(P)", "length_ang": 1.781, "bond_order": 0.5, "charge": -0.98, "hydrogen_bonds_accepted": 0, "angle_from_the_leaving_atom": 91}], "other_changing_bonds": [{"atoms": "N4–H38", "length_ang": 1.478, "bond_order": 0.28}, {"atoms": "O11–H33", "length_ang": 1.201, "bond_order": 0.43}, {"atoms": "O18–H33", "length_ang": 1.211, "bond_order": 0.41}, {"atoms": "O18–H38", "length_ang": 1.093, "bond_order": 0.56}]}, {"point": "intermediate 2", "what": "an adduct", "molecules": "Si₂H₁₃PN₄O₇ + 4 H₂O", "free_energy_at_25_C_kJ_per_mol": {"ωB97M-V": -75.6, "PBE0-D3(BJ)": -79.0, "r²SCAN-D4": -83.3, "LC-ωPBE-D3(BJ)": -83.4, "ωB97M-V in C-PCM": -67.6}, "energy_without_thermal_terms_by_ωB97M-V_kJ_per_mol": -172.8, "centre": "Si2", "centre's_charge": 1.74, "centre's_neighbours": [{"atoms": "Si2–N5", "group": "NH(Si), which leaves", "length_ang": 1.726, "bond_order": 0.79, "charge": -1.19, "hydrogen_bonds_accepted": 0}, {"atoms": "Si2–N1", "group": "NH₂", "length_ang": 1.719, "bond_order": 0.83, "charge": -1.01, "hydrogen_bonds_accepted": 1, "angle_from_the_leaving_atom": 127}, {"atoms": "Si2–N3", "group": "NH₃", "length_ang": 2.004, "bond_order": 0.43, "charge": -0.77, "hydrogen_bonds_accepted": 0, "angle_from_the_leaving_atom": 89}, {"atoms": "Si2–N4", "group": "NH₃", "length_ang": 1.867, "bond_order": 0.54, "charge": -0.79, "hydrogen_bonds_accepted": 0, "angle_from_the_leaving_atom": 114}, {"atoms": "Si2–O13", "group": "O(P)", "length_ang": 1.736, "bond_order": 0.54, "charge": -0.99, "hydrogen_bonds_accepted": 0, "angle_from_the_leaving_atom": 91}]}, {"point": "saddle 3", "what": "Between the two ends of its descents, H23 moves from O10 to N4 and H29 moves from O9 to O10.", "unstable_mode_per_cm": "1238i", "that_mode_mostly_changes": ["O10–H23", "N4–H23", "O9–H29", "O10–H29"], "free_energy_at_25_C_kJ_per_mol": {"ωB97M-V": -26.3, "PBE0-D3(BJ)": -41.3, "r²SCAN-D4": -50.2, "LC-ωPBE-D3(BJ)": -42.8, "ωB97M-V in C-PCM": -11.1}, "energy_without_thermal_terms_by_ωB97M-V_kJ_per_mol": -95.7, "centre": "Si2", "centre's_charge": 1.76, "centre's_neighbours": [{"atoms": "Si2–N5", "group": "NH(Si), which leaves", "length_ang": 1.71, "bond_order": 0.83, "charge": -1.2, "hydrogen_bonds_accepted": 0}, {"atoms": "Si2–N1", "group": "NH₃", "length_ang": 1.952, "bond_order": 0.47, "charge": -0.77, "hydrogen_bonds_accepted": 0, "angle_from_the_leaving_atom": 94}, {"atoms": "Si2–N3", "group": "NH₃", "length_ang": 1.953, "bond_order": 0.47, "charge": -0.77, "hydrogen_bonds_accepted": 0, "angle_from_the_leaving_atom": 92}, {"atoms": "Si2–N4", "group": "NH₃", "length_ang": 1.808, "bond_order": 0.64, "charge": -0.87, "hydrogen_bonds_accepted": 0, "angle_from_the_leaving_atom": 117}, {"atoms": "Si2–O13", "group": "O(P)", "length_ang": 1.662, "bond_order": 0.68, "charge": -0.98, "hydrogen_bonds_accepted": 0, "angle_from_the_leaving_atom": 125}], "other_changing_bonds": [{"atoms": "N4–H23", "length_ang": 1.241, "bond_order": 0.48}, {"atoms": "O9–H29", "length_ang": 1.225, "bond_order": 0.41}, {"atoms": "O10–H23", "length_ang": 1.286, "bond_order": 0.37}, {"atoms": "O10–H29", "length_ang": 1.201, "bond_order": 0.44}]}, {"point": "intermediate 3", "what": "an adduct", "molecules": "Si₂H₁₃PN₄O₇ + 4 H₂O", "free_energy_at_25_C_kJ_per_mol": {"ωB97M-V": -53.0, "PBE0-D3(BJ)": -61.5, "r²SCAN-D4": -65.9, "LC-ωPBE-D3(BJ)": -64.4, "ωB97M-V in C-PCM": -37.7}, "energy_without_thermal_terms_by_ωB97M-V_kJ_per_mol": -149.9, "centre": "Si2", "centre's_charge": 1.78, "centre's_neighbours": [{"atoms": "Si2–N5", "group": "NH(Si), which leaves", "length_ang": 1.712, "bond_order": 0.83, "charge": -1.2, "hydrogen_bonds_accepted": 0}, {"atoms": "Si2–N1", "group": "NH₃", "length_ang": 1.959, "bond_order": 0.47, "charge": -0.77, "hydrogen_bonds_accepted": 0, "angle_from_the_leaving_atom": 93}, {"atoms": "Si2–N3", "group": "NH₃", "length_ang": 1.855, "bond_order": 0.58, "charge": -0.79, "hydrogen_bonds_accepted": 0, "angle_from_the_leaving_atom": 121}, {"atoms": "Si2–N4", "group": "NH₃", "length_ang": 1.942, "bond_order": 0.48, "charge": -0.77, "hydrogen_bonds_accepted": 0, "angle_from_the_leaving_atom": 94}, {"atoms": "Si2–O13", "group": "O(P)", "length_ang": 1.624, "bond_order": 0.72, "charge": -1.0, "hydrogen_bonds_accepted": 0, "angle_from_the_leaving_atom": 126}]}, {"point": "saddle 4", "what": "Between the two ends of its descents, Si2–O10 forms.", "unstable_mode_per_cm": "87i", "that_mode_mostly_changes": ["Si2–O10"], "free_energy_at_25_C_kJ_per_mol": {"ωB97M-V": -37.4, "PBE0-D3(BJ)": -41.8, "r²SCAN-D4": -48.9, "LC-ωPBE-D3(BJ)": -48.3, "ωB97M-V in C-PCM": -19.3}, "energy_without_thermal_terms_by_ωB97M-V_kJ_per_mol": -134.1, "centre": "Si2", "centre's_charge": 1.77, "centre's_neighbours": [{"atoms": "Si2–N5", "group": "NH(Si), which leaves", "length_ang": 1.71, "bond_order": 0.79, "charge": -1.22, "hydrogen_bonds_accepted": 0}, {"atoms": "Si2–N1", "group": "NH₃", "length_ang": 1.945, "bond_order": 0.48, "charge": -0.76, "hydrogen_bonds_accepted": 0, "angle_from_the_leaving_atom": 100}, {"atoms": "Si2–N3", "group": "NH₃", "length_ang": 1.894, "bond_order": 0.54, "charge": -0.77, "hydrogen_bonds_accepted": 0, "angle_from_the_leaving_atom": 104}, {"atoms": "Si2–N4", "group": "NH₃", "length_ang": 1.927, "bond_order": 0.51, "charge": -0.77, "hydrogen_bonds_accepted": 0, "angle_from_the_leaving_atom": 101}, {"atoms": "Si2–O10", "group": "OH₂", "length_ang": 3.03, "bond_order": 0.05, "charge": -0.83, "hydrogen_bonds_accepted": 1, "angle_from_the_leaving_atom": 169}, {"atoms": "Si2–O13", "group": "O(P)", "length_ang": 1.643, "bond_order": 0.72, "charge": -0.99, "hydrogen_bonds_accepted": 0, "angle_from_the_leaving_atom": 112}]}, {"point": "intermediate 4", "what": "an adduct", "molecules": "Si₂H₁₅PN₄O₈ + 3 H₂O", "free_energy_at_25_C_kJ_per_mol": {"ωB97M-V": -71.2, "PBE0-D3(BJ)": -74.4, "r²SCAN-D4": -84.3, "LC-ωPBE-D3(BJ)": -85.5, "ωB97M-V in C-PCM": -52.9}, "energy_without_thermal_terms_by_ωB97M-V_kJ_per_mol": -176.4, "centre": "Si2", "centre's_charge": 1.72, "centre's_neighbours": [{"atoms": "Si2–N5", "group": "NH(Si), which leaves", "length_ang": 1.769, "bond_order": 0.69, "charge": -1.22, "hydrogen_bonds_accepted": 0}, {"atoms": "Si2–N1", "group": "NH₃", "length_ang": 1.95, "bond_order": 0.48, "charge": -0.75, "hydrogen_bonds_accepted": 0, "angle_from_the_leaving_atom": 94}, {"atoms": "Si2–N3", "group": "NH₃", "length_ang": 1.957, "bond_order": 0.47, "charge": -0.76, "hydrogen_bonds_accepted": 0, "angle_from_the_leaving_atom": 91}, {"atoms": "Si2–N4", "group": "NH₃", "length_ang": 1.933, "bond_order": 0.49, "charge": -0.77, "hydrogen_bonds_accepted": 0, "angle_from_the_leaving_atom": 95}, {"atoms": "Si2–O10", "group": "OH₂", "length_ang": 1.915, "bond_order": 0.42, "charge": -0.72, "hydrogen_bonds_accepted": 0, "angle_from_the_leaving_atom": 175}, {"atoms": "Si2–O13", "group": "O(P)", "length_ang": 1.702, "bond_order": 0.6, "charge": -1.0, "hydrogen_bonds_accepted": 0, "angle_from_the_leaving_atom": 94}]}, {"point": "saddle 5", "what": "Between the two ends of its descents, H29 moves from O10 to O18 and H30 moves from O18 to O14.", "unstable_mode_per_cm": "663i", "that_mode_mostly_changes": ["O18–H29", "O10–H29"], "free_energy_at_25_C_kJ_per_mol": {"ωB97M-V": -60.0, "PBE0-D3(BJ)": -69.7, "r²SCAN-D4": -80.8, "LC-ωPBE-D3(BJ)": -76.4, "ωB97M-V in C-PCM": -42.5}, "energy_without_thermal_terms_by_ωB97M-V_kJ_per_mol": -157.7, "centre": "Si2", "centre's_charge": 1.72, "centre's_neighbours": [{"atoms": "Si2–N5", "group": "NH(Si), which leaves", "length_ang": 1.787, "bond_order": 0.68, "charge": -1.21, "hydrogen_bonds_accepted": 0}, {"atoms": "Si2–N1", "group": "NH₃", "length_ang": 1.97, "bond_order": 0.46, "charge": -0.75, "hydrogen_bonds_accepted": 0, "angle_from_the_leaving_atom": 177}, {"atoms": "Si2–N3", "group": "NH₃", "length_ang": 1.981, "bond_order": 0.45, "charge": -0.76, "hydrogen_bonds_accepted": 0, "angle_from_the_leaving_atom": 91}, {"atoms": "Si2–N4", "group": "NH₃", "length_ang": 1.947, "bond_order": 0.48, "charge": -0.77, "hydrogen_bonds_accepted": 0, "angle_from_the_leaving_atom": 95}, {"atoms": "Si2–O10", "group": "OH₂", "length_ang": 1.822, "bond_order": 0.5, "charge": -0.78, "hydrogen_bonds_accepted": 0, "angle_from_the_leaving_atom": 94}, {"atoms": "Si2–O13", "group": "O(P)", "length_ang": 1.707, "bond_order": 0.59, "charge": -1.0, "hydrogen_bonds_accepted": 0, "angle_from_the_leaving_atom": 93}], "other_changing_bonds": [{"atoms": "O10–H29", "length_ang": 1.208, "bond_order": 0.42}, {"atoms": "O14–H30", "length_ang": 1.495, "bond_order": 0.21}, {"atoms": "O18–H29", "length_ang": 1.213, "bond_order": 0.42}, {"atoms": "O18–H30", "length_ang": 1.039, "bond_order": 0.63}]}, {"point": "intermediate 5", "what": "an adduct", "molecules": "Si₂H₁₅PN₄O₈ + 3 H₂O", "free_energy_at_25_C_kJ_per_mol": {"ωB97M-V": -105.1, "PBE0-D3(BJ)": -102.3, "r²SCAN-D4": -107.6, "LC-ωPBE-D3(BJ)": -116.3, "ωB97M-V in C-PCM": -94.9}, "energy_without_thermal_terms_by_ωB97M-V_kJ_per_mol": -198.2, "centre": "Si2", "centre's_charge": 1.73, "centre's_neighbours": [{"atoms": "Si2–N5", "group": "NH(Si), which leaves", "length_ang": 1.792, "bond_order": 0.66, "charge": -1.21, "hydrogen_bonds_accepted": 0}, {"atoms": "Si2–N1", "group": "NH₃", "length_ang": 1.979, "bond_order": 0.46, "charge": -0.75, "hydrogen_bonds_accepted": 0, "angle_from_the_leaving_atom": 178}, {"atoms": "Si2–N3", "group": "NH₃", "length_ang": 1.951, "bond_order": 0.46, "charge": -0.76, "hydrogen_bonds_accepted": 0, "angle_from_the_leaving_atom": 94}, {"atoms": "Si2–N4", "group": "NH₃", "length_ang": 1.967, "bond_order": 0.45, "charge": -0.75, "hydrogen_bonds_accepted": 0, "angle_from_the_leaving_atom": 94}, {"atoms": "Si2–O15", "group": "O(P)", "length_ang": 1.761, "bond_order": 0.53, "charge": -0.99, "hydrogen_bonds_accepted": 0, "angle_from_the_leaving_atom": 91}, {"atoms": "Si2–O17", "group": "OH", "length_ang": 1.743, "bond_order": 0.59, "charge": -0.9, "hydrogen_bonds_accepted": 1, "angle_from_the_leaving_atom": 95}]}, {"point": "saddle 6", "what": "Between the two ends of its descents, Si2–O13 breaks.", "unstable_mode_per_cm": "99i", "that_mode_mostly_changes": ["Si2–O13"], "free_energy_at_25_C_kJ_per_mol": {"ωB97M-V": -30.5, "PBE0-D3(BJ)": -34.5, "r²SCAN-D4": -39.4, "LC-ωPBE-D3(BJ)": -39.9, "ωB97M-V in C-PCM": -16.8}, "energy_without_thermal_terms_by_ωB97M-V_kJ_per_mol": -122.2, "centre": "Si2", "centre's_charge": 1.76, "centre's_neighbours": [{"atoms": "Si2–N5", "group": "NH(Si), which leaves", "length_ang": 1.743, "bond_order": 0.78, "charge": -1.19, "hydrogen_bonds_accepted": 0}, {"atoms": "Si2–N1", "group": "NH₃", "length_ang": 1.92, "bond_order": 0.5, "charge": -0.77, "hydrogen_bonds_accepted": 0, "angle_from_the_leaving_atom": 90}, {"atoms": "Si2–N3", "group": "NH₃", "length_ang": 1.929, "bond_order": 0.49, "charge": -0.77, "hydrogen_bonds_accepted": 0, "angle_from_the_leaving_atom": 92}, {"atoms": "Si2–N4", "group": "NH₃", "length_ang": 1.898, "bond_order": 0.53, "charge": -0.77, "hydrogen_bonds_accepted": 0, "angle_from_the_leaving_atom": 153}, {"atoms": "Si2–O10", "group": "OH", "length_ang": 1.667, "bond_order": 0.7, "charge": -0.93, "hydrogen_bonds_accepted": 0, "angle_from_the_leaving_atom": 112}, {"atoms": "Si2–O13", "group": "O(P)", "length_ang": 2.695, "bond_order": 0.1, "charge": -1.06, "hydrogen_bonds_accepted": 1, "angle_from_the_leaving_atom": 85}]}, {"point": "intermediate 6", "what": "an adduct", "molecules": "Si₂H₁₄N₄O₄²⁺ + HPO₄²⁻ + 3 H₂O", "free_energy_at_25_C_kJ_per_mol": {"ωB97M-V": -67.7, "PBE0-D3(BJ)": -74.4, "r²SCAN-D4": -80.0, "LC-ωPBE-D3(BJ)": -78.1, "ωB97M-V in C-PCM": -50.3}, "energy_without_thermal_terms_by_ωB97M-V_kJ_per_mol": -161.9, "centre": "Si2", "centre's_charge": 1.77, "centre's_neighbours": [{"atoms": "Si2–N5", "group": "NH(Si), which leaves", "length_ang": 1.711, "bond_order": 0.83, "charge": -1.2, "hydrogen_bonds_accepted": 0}, {"atoms": "Si2–N1", "group": "NH₃", "length_ang": 1.927, "bond_order": 0.48, "charge": -0.77, "hydrogen_bonds_accepted": 0, "angle_from_the_leaving_atom": 93}, {"atoms": "Si2–N3", "group": "NH₃", "length_ang": 1.843, "bond_order": 0.56, "charge": -0.81, "hydrogen_bonds_accepted": 0, "angle_from_the_leaving_atom": 118}, {"atoms": "Si2–N4", "group": "NH₃", "length_ang": 1.966, "bond_order": 0.47, "charge": -0.78, "hydrogen_bonds_accepted": 0, "angle_from_the_leaving_atom": 91}, {"atoms": "Si2–O10", "group": "OH", "length_ang": 1.658, "bond_order": 0.76, "charge": -0.9, "hydrogen_bonds_accepted": 0, "angle_from_the_leaving_atom": 128}]}, {"point": "saddle 7", "what": "Between the two ends of its descents, H21 moves from N3 to O14.", "unstable_mode_per_cm": "672i", "that_mode_mostly_changes": ["N3–H21", "O14–H21"], "free_energy_at_25_C_kJ_per_mol": {"ωB97M-V": -72.9, "PBE0-D3(BJ)": -80.1, "r²SCAN-D4": -86.9, "LC-ωPBE-D3(BJ)": -82.7, "ωB97M-V in C-PCM": -62.6}, "energy_without_thermal_terms_by_ωB97M-V_kJ_per_mol": -150.5, "note": "By ωB97M-V, with the thermal terms, it lies under a neighbouring minimum, and so is no barrier from that side.", "centre": "Si2", "centre's_charge": 1.76, "centre's_neighbours": [{"atoms": "Si2–N5", "group": "NH(Si), which leaves", "length_ang": 1.724, "bond_order": 0.79, "charge": -1.2, "hydrogen_bonds_accepted": 0}, {"atoms": "Si2–N1", "group": "NH₃", "length_ang": 1.941, "bond_order": 0.47, "charge": -0.77, "hydrogen_bonds_accepted": 0, "angle_from_the_leaving_atom": 93}, {"atoms": "Si2–N3", "group": "NH₂", "length_ang": 1.784, "bond_order": 0.66, "charge": -0.93, "hydrogen_bonds_accepted": 1, "angle_from_the_leaving_atom": 118}, {"atoms": "Si2–N4", "group": "NH₃", "length_ang": 1.983, "bond_order": 0.46, "charge": -0.77, "hydrogen_bonds_accepted": 0, "angle_from_the_leaving_atom": 90}, {"atoms": "Si2–O10", "group": "OH", "length_ang": 1.668, "bond_order": 0.74, "charge": -0.9, "hydrogen_bonds_accepted": 0, "angle_from_the_leaving_atom": 124}], "other_changing_bonds": [{"atoms": "N3–H21", "length_ang": 1.367, "bond_order": 0.35}, {"atoms": "O14–H21", "length_ang": 1.15, "bond_order": 0.49}]}, {"point": "intermediate 7", "what": "an adduct", "molecules": "Si₂H₁₃N₄O₄⁺ + H₂PO₄⁻ + 3 H₂O", "free_energy_at_25_C_kJ_per_mol": {"ωB97M-V": -72.4, "PBE0-D3(BJ)": -75.2, "r²SCAN-D4": -81.3, "LC-ωPBE-D3(BJ)": -78.1, "ωB97M-V in C-PCM": -67.5}, "energy_without_thermal_terms_by_ωB97M-V_kJ_per_mol": -160.0, "centre": "Si2", "centre's_charge": 1.74, "centre's_neighbours": [{"atoms": "Si2–N5", "group": "NH(Si), which leaves", "length_ang": 1.745, "bond_order": 0.72, "charge": -1.22, "hydrogen_bonds_accepted": 0}, {"atoms": "Si2–N1", "group": "NH₂", "length_ang": 1.71, "bond_order": 0.85, "charge": -1.03, "hydrogen_bonds_accepted": 0, "angle_from_the_leaving_atom": 122}, {"atoms": "Si2–N3", "group": "NH₃", "length_ang": 1.966, "bond_order": 0.45, "charge": -0.76, "hydrogen_bonds_accepted": 0, "angle_from_the_leaving_atom": 92}, {"atoms": "Si2–N4", "group": "NH₃", "length_ang": 1.981, "bond_order": 0.44, "charge": -0.76, "hydrogen_bonds_accepted": 0, "angle_from_the_leaving_atom": 91}, {"atoms": "Si2–O10", "group": "OH", "length_ang": 1.68, "bond_order": 0.68, "charge": -0.88, "hydrogen_bonds_accepted": 1, "angle_from_the_leaving_atom": 116}]}, {"point": "saddle 8", "what": "Between the two ends of its descents, H30 moves from O14 to N5.", "unstable_mode_per_cm": "996i", "that_mode_mostly_changes": ["N5–H30", "O14–H30"], "free_energy_at_25_C_kJ_per_mol": {"ωB97M-V": -46.9, "PBE0-D3(BJ)": -59.1, "r²SCAN-D4": -66.9, "LC-ωPBE-D3(BJ)": -59.2, "ωB97M-V in C-PCM": -30.7}, "energy_without_thermal_terms_by_ωB97M-V_kJ_per_mol": -130.2, "centre": "Si2", "centre's_charge": 1.75, "centre's_neighbours": [{"atoms": "Si2–N5", "group": "NH(Si), which leaves", "length_ang": 1.811, "bond_order": 0.62, "charge": -1.1, "hydrogen_bonds_accepted": 1}, {"atoms": "Si2–N1", "group": "NH₂", "length_ang": 1.72, "bond_order": 0.83, "charge": -1.02, "hydrogen_bonds_accepted": 1, "angle_from_the_leaving_atom": 116}, {"atoms": "Si2–N3", "group": "NH₃", "length_ang": 1.971, "bond_order": 0.45, "charge": -0.76, "hydrogen_bonds_accepted": 0, "angle_from_the_leaving_atom": 91}, {"atoms": "Si2–N4", "group": "NH₃", "length_ang": 1.97, "bond_order": 0.45, "charge": -0.75, "hydrogen_bonds_accepted": 0, "angle_from_the_leaving_atom": 90}, {"atoms": "Si2–O10", "group": "OH", "length_ang": 1.643, "bond_order": 0.78, "charge": -0.93, "hydrogen_bonds_accepted": 0, "angle_from_the_leaving_atom": 115}], "other_changing_bonds": [{"atoms": "N5–H30", "length_ang": 1.311, "bond_order": 0.4}, {"atoms": "O14–H30", "length_ang": 1.205, "bond_order": 0.43}]}, {"point": "intermediate 8", "what": "an adduct", "molecules": "Si₂H₁₄N₄O₄²⁺ + HPO₄²⁻ + 3 H₂O", "free_energy_at_25_C_kJ_per_mol": {"ωB97M-V": -47.3, "PBE0-D3(BJ)": -57.3, "r²SCAN-D4": -64.2, "LC-ωPBE-D3(BJ)": -59.5, "ωB97M-V in C-PCM": -30.3}, "energy_without_thermal_terms_by_ωB97M-V_kJ_per_mol": -140.9, "centre": "Si2", "centre's_charge": 1.76, "centre's_neighbours": [{"atoms": "Si2–N5", "group": "NH₂(Si), which leaves", "length_ang": 1.851, "bond_order": 0.56, "charge": -1.0, "hydrogen_bonds_accepted": 0}, {"atoms": "Si2–N1", "group": "NH₂", "length_ang": 1.709, "bond_order": 0.86, "charge": -1.02, "hydrogen_bonds_accepted": 1, "angle_from_the_leaving_atom": 116}, {"atoms": "Si2–N3", "group": "NH₃", "length_ang": 1.958, "bond_order": 0.46, "charge": -0.76, "hydrogen_bonds_accepted": 0, "angle_from_the_leaving_atom": 90}, {"atoms": "Si2–N4", "group": "NH₃", "length_ang": 1.956, "bond_order": 0.47, "charge": -0.76, "hydrogen_bonds_accepted": 0, "angle_from_the_leaving_atom": 89}, {"atoms": "Si2–O10", "group": "OH", "length_ang": 1.638, "bond_order": 0.79, "charge": -0.93, "hydrogen_bonds_accepted": 0, "angle_from_the_leaving_atom": 113}]}, {"point": "saddle 9", "what": "Between the two ends of its descents, H23 moves from N4 to O15.", "unstable_mode_per_cm": "941i", "that_mode_mostly_changes": ["N4–H23", "O15–H23"], "free_energy_at_25_C_kJ_per_mol": {"ωB97M-V": -32.1, "PBE0-D3(BJ)": -46.3, "r²SCAN-D4": -54.6, "LC-ωPBE-D3(BJ)": -45.7, "ωB97M-V in C-PCM": -14.5}, "energy_without_thermal_terms_by_ωB97M-V_kJ_per_mol": -110.4, "centre": "Si2", "centre's_charge": 1.75, "centre's_neighbours": [{"atoms": "Si2–N5", "group": "NH₂(Si), which leaves", "length_ang": 2.003, "bond_order": 0.44, "charge": -0.96, "hydrogen_bonds_accepted": 0}, {"atoms": "Si2–N1", "group": "NH₂", "length_ang": 1.698, "bond_order": 0.89, "charge": -1.03, "hydrogen_bonds_accepted": 0, "angle_from_the_leaving_atom": 90}, {"atoms": "Si2–N3", "group": "NH₃", "length_ang": 1.96, "bond_order": 0.46, "charge": -0.76, "hydrogen_bonds_accepted": 0, "angle_from_the_leaving_atom": 178}, {"atoms": "Si2–N4", "group": "NH₂", "length_ang": 1.791, "bond_order": 0.65, "charge": -0.91, "hydrogen_bonds_accepted": 1, "angle_from_the_leaving_atom": 92}, {"atoms": "Si2–O10", "group": "OH", "length_ang": 1.669, "bond_order": 0.7, "charge": -0.88, "hydrogen_bonds_accepted": 1, "angle_from_the_leaving_atom": 92}], "other_changing_bonds": [{"atoms": "N4–H23", "length_ang": 1.304, "bond_order": 0.41}, {"atoms": "O15–H23", "length_ang": 1.204, "bond_order": 0.43}]}, {"point": "intermediate 9", "what": "an adduct", "molecules": "Si₂H₁₃N₄O₄⁺ + H₂PO₄⁻ + 3 H₂O", "free_energy_at_25_C_kJ_per_mol": {"ωB97M-V": -39.6, "PBE0-D3(BJ)": -47.8, "r²SCAN-D4": -53.4, "LC-ωPBE-D3(BJ)": -49.2, "ωB97M-V in C-PCM": -26.0}, "energy_without_thermal_terms_by_ωB97M-V_kJ_per_mol": -124.2, "centre": "Si2", "centre's_charge": 1.74, "centre's_neighbours": [{"atoms": "Si2–N5", "group": "NH₂(Si), which leaves", "length_ang": 2.022, "bond_order": 0.42, "charge": -0.96, "hydrogen_bonds_accepted": 0}, {"atoms": "Si2–N1", "group": "NH₂", "length_ang": 1.706, "bond_order": 0.86, "charge": -1.03, "hydrogen_bonds_accepted": 0, "angle_from_the_leaving_atom": 90}, {"atoms": "Si2–N3", "group": "NH₃", "length_ang": 1.961, "bond_order": 0.45, "charge": -0.76, "hydrogen_bonds_accepted": 0, "angle_from_the_leaving_atom": 178}, {"atoms": "Si2–N4", "group": "NH₂", "length_ang": 1.753, "bond_order": 0.73, "charge": -0.99, "hydrogen_bonds_accepted": 1, "angle_from_the_leaving_atom": 92}, {"atoms": "Si2–O10", "group": "OH", "length_ang": 1.679, "bond_order": 0.68, "charge": -0.88, "hydrogen_bonds_accepted": 1, "angle_from_the_leaving_atom": 91}]}, {"point": "saddle 10", "what": "Between the two ends of its descents, Si2–N5 breaks.", "unstable_mode_per_cm": "61i", "that_mode_mostly_changes": ["Si2–N5"], "free_energy_at_25_C_kJ_per_mol": {"ωB97M-V": -21.8, "PBE0-D3(BJ)": -27.0, "r²SCAN-D4": -33.1, "LC-ωPBE-D3(BJ)": -24.1, "ωB97M-V in C-PCM": -11.6}, "energy_without_thermal_terms_by_ωB97M-V_kJ_per_mol": -100.2, "centre": "Si2", "centre's_charge": 1.8, "centre's_neighbours": [{"atoms": "Si2–N5", "group": "NH₂(Si), which leaves", "length_ang": 2.825, "bond_order": 0.1, "charge": -1.03, "hydrogen_bonds_accepted": 0}, {"atoms": "Si2–N1", "group": "NH₂", "length_ang": 1.688, "bond_order": 0.89, "charge": -1.03, "hydrogen_bonds_accepted": 0, "angle_from_the_leaving_atom": 78}, {"atoms": "Si2–N3", "group": "NH₃", "length_ang": 1.851, "bond_order": 0.56, "charge": -0.78, "hydrogen_bonds_accepted": 0, "angle_from_the_leaving_atom": 177}, {"atoms": "Si2–N4", "group": "NH₂", "length_ang": 1.727, "bond_order": 0.77, "charge": -1.0, "hydrogen_bonds_accepted": 1, "angle_from_the_leaving_atom": 82}, {"atoms": "Si2–O10", "group": "OH", "length_ang": 1.642, "bond_order": 0.75, "charge": -0.88, "hydrogen_bonds_accepted": 1, "angle_from_the_leaving_atom": 83}]}, {"point": "the products' complex", "molecules": "SiH₁₀N₃O₂⁺ + SiH₆NO₃⁺ + HPO₄²⁻ + 2 H₂O", "free_energy_at_25_C_kJ_per_mol": {"ωB97M-V": -102.6, "PBE0-D3(BJ)": -109.2, "r²SCAN-D4": -121.8, "LC-ωPBE-D3(BJ)": -110.3, "ωB97M-V in C-PCM": -92.6}, "energy_without_thermal_terms_by_ωB97M-V_kJ_per_mol": -196.7, "centre": "Si2", "centre's_charge": 1.77, "centre's_neighbours": [{"atoms": "Si2–N5", "group": "NH₃(Si), which leaves", "length_ang": 4.681, "bond_order": 0, "charge": -0.84, "hydrogen_bonds_accepted": 0}, {"atoms": "Si2–N1", "group": "NH₃", "length_ang": 1.976, "bond_order": 0.43, "charge": -0.75, "hydrogen_bonds_accepted": 0}, {"atoms": "Si2–N3", "group": "NH₃", "length_ang": 1.939, "bond_order": 0.48, "charge": -0.78, "hydrogen_bonds_accepted": 0}, {"atoms": "Si2–N4", "group": "NH₂", "length_ang": 1.709, "bond_order": 0.85, "charge": -1.04, "hydrogen_bonds_accepted": 0}, {"atoms": "Si2–O10", "group": "OH", "length_ang": 1.679, "bond_order": 0.68, "charge": -0.9, "hydrogen_bonds_accepted": 1}, {"atoms": "Si2–O18", "group": "OH", "length_ang": 1.67, "bond_order": 0.69, "charge": -0.9, "hydrogen_bonds_accepted": 1}]}], "another_path": {"mechanism": "associative: the centre takes a new group, and the bond breaks afterwards", "points": ["the reactants' complex", {"point": "saddle 11", "what": "Between the two ends of its descents, Si2–O10 forms and H29 moves from O10 to O15.", "unstable_mode_per_cm": "63i", "that_mode_mostly_changes": ["Si2–O10"], "free_energy_at_25_C_kJ_per_mol": {"ωB97M-V": 7.8, "PBE0-D3(BJ)": 3.5, "r²SCAN-D4": -0.7, "LC-ωPBE-D3(BJ)": -0.2, "ωB97M-V in C-PCM": 22.5}, "energy_without_thermal_terms_by_ωB97M-V_kJ_per_mol": -64.7, "centre": "Si2", "centre's_charge": 1.8, "centre's_neighbours": [{"atoms": "Si2–N5", "group": "NH(Si), which leaves", "length_ang": 1.679, "bond_order": 0.84, "charge": -1.21, "hydrogen_bonds_accepted": 0}, {"atoms": "Si2–N1", "group": "NH₃", "length_ang": 1.809, "bond_order": 0.61, "charge": -0.81, "hydrogen_bonds_accepted": 0, "angle_from_the_leaving_atom": 108}, {"atoms": "Si2–N3", "group": "NH₃", "length_ang": 1.814, "bond_order": 0.6, "charge": -0.8, "hydrogen_bonds_accepted": 0, "angle_from_the_leaving_atom": 104}, {"atoms": "Si2–N4", "group": "NH₂", "length_ang": 1.669, "bond_order": 0.94, "charge": -1.03, "hydrogen_bonds_accepted": 0, "angle_from_the_leaving_atom": 121}, {"atoms": "Si2–O10", "group": "OH₂", "length_ang": 3.149, "bond_order": 0.03, "charge": -0.82, "hydrogen_bonds_accepted": 0, "angle_from_the_leaving_atom": 80}]}, "intermediate 7", "saddle 8", "intermediate 8", "saddle 9", "intermediate 9", "saddle 10", "the products' complex"]}, "other_minima": [{"point": "intermediate 10", "what": "an adduct", "molecules": "Si₂H₁₅PN₄O₈ + 3 H₂O", "free_energy_at_25_C_kJ_per_mol": {"ωB97M-V": -108.7, "PBE0-D3(BJ)": -110.9, "r²SCAN-D4": -121.9, "LC-ωPBE-D3(BJ)": -123.4, "ωB97M-V in C-PCM": -90.0}, "energy_without_thermal_terms_by_ωB97M-V_kJ_per_mol": -214.9, "centre": "Si2", "centre's_charge": 1.74, "centre's_neighbours": [{"atoms": "Si2–N5", "group": "NH₂(Si), which leaves", "length_ang": 1.98, "bond_order": 0.45, "charge": -0.95, "hydrogen_bonds_accepted": 0}, {"atoms": "Si2–N1", "group": "NH₃", "length_ang": 1.939, "bond_order": 0.49, "charge": -0.77, "hydrogen_bonds_accepted": 0, "angle_from_the_leaving_atom": 172}, {"atoms": "Si2–N3", "group": "NH₃", "length_ang": 1.967, "bond_order": 0.47, "charge": -0.76, "hydrogen_bonds_accepted": 0, "angle_from_the_leaving_atom": 88}, {"atoms": "Si2–N4", "group": "NH₃", "length_ang": 1.959, "bond_order": 0.48, "charge": -0.76, "hydrogen_bonds_accepted": 0, "angle_from_the_leaving_atom": 86}, {"atoms": "Si2–O10", "group": "OH", "length_ang": 1.698, "bond_order": 0.66, "charge": -0.96, "hydrogen_bonds_accepted": 0, "angle_from_the_leaving_atom": 92}, {"atoms": "Si2–O15", "group": "O(P)", "length_ang": 1.703, "bond_order": 0.6, "charge": -1.0, "hydrogen_bonds_accepted": 0, "angle_from_the_leaving_atom": 92}]}], "ways_into_side_wells": [{"from": "intermediate 5", "to": "intermediate 10", "point": "saddle 12", "what": "Between the two ends of its descents, H31 moves from O11 to O17 and H36 moves from O17 to N5.", "unstable_mode_per_cm": "1311i", "that_mode_mostly_changes": ["N5–H36", "O17–H36", "O17–H31", "O11–H31"], "free_energy_at_25_C_kJ_per_mol": {"ωB97M-V": -69.1, "PBE0-D3(BJ)": -79.0, "r²SCAN-D4": -90.6, "LC-ωPBE-D3(BJ)": -89.9, "ωB97M-V in C-PCM": -47.6}, "energy_without_thermal_terms_by_ωB97M-V_kJ_per_mol": -141.6, "centre": "Si2", "centre's_charge": 1.73, "centre's_neighbours": [{"atoms": "Si2–N5", "group": "NH(Si), which leaves", "length_ang": 1.874, "bond_order": 0.56, "charge": -1.08, "hydrogen_bonds_accepted": 1}, {"atoms": "Si2–N1", "group": "NH₃", "length_ang": 1.964, "bond_order": 0.47, "charge": -0.76, "hydrogen_bonds_accepted": 0, "angle_from_the_leaving_atom": 180}, {"atoms": "Si2–N3", "group": "NH₃", "length_ang": 1.963, "bond_order": 0.46, "charge": -0.75, "hydrogen_bonds_accepted": 0, "angle_from_the_leaving_atom": 92}, {"atoms": "Si2–N4", "group": "NH₃", "length_ang": 1.939, "bond_order": 0.48, "charge": -0.76, "hydrogen_bonds_accepted": 0, "angle_from_the_leaving_atom": 91}, {"atoms": "Si2–O10", "group": "OH", "length_ang": 1.734, "bond_order": 0.6, "charge": -0.91, "hydrogen_bonds_accepted": 0, "angle_from_the_leaving_atom": 89}, {"atoms": "Si2–O13", "group": "O(P)", "length_ang": 1.73, "bond_order": 0.57, "charge": -1.01, "hydrogen_bonds_accepted": 0, "angle_from_the_leaving_atom": 93}], "other_changing_bonds": [{"atoms": "N5–H36", "length_ang": 1.29, "bond_order": 0.43}, {"atoms": "O11–H31", "length_ang": 1.184, "bond_order": 0.45}, {"atoms": "O17–H31", "length_ang": 1.239, "bond_order": 0.4}, {"atoms": "O17–H36", "length_ang": 1.231, "bond_order": 0.42}], "other_imaginary_modes_counted_as_real_per_cm": ["50i"]}], "net_reaction": {"about": "That bond's reaction with the neutral reagent, between separate molecules in the continuum with no explicit water, each at 1 mol/L but for water, which is pure. Against eight measured equilibria, ωB97M-V's net reactions are 28 kJ/mol (109%) too favourable for the four in which HF replaces a borate's OH, and 6 (47%) off on average for the rest.", "smiles": "N[Si](N)(N)N[Si](O)(O)O + O >> N[Si](N)(N)O + N[Si](O)(O)O", "free_energy_at_25_C_kJ_per_mol": {"ωB97M-V": -39.5, "PBE0-D3(BJ)": -31.8, "r²SCAN-D4": -38.0, "LC-ωPBE-D3(BJ)": -33.9, "CCSD(T)": -38.3, "ωB97M-V in C-PCM": -43.8}, "energy_without_thermal_terms_by_ωB97M-V_kJ_per_mol": -14.7}, "other_saddles_or_held_points": {"about": "These are the structures' own B3LYP-D4 energies, with no thermal terms, above the reactants' complex. None is on the paths above.", "list": [{"between": ["the products' complex", "an adduct"], "is_a_saddle": true, "energy_kJ_per_mol": -6.6, "changing_bonds_ang": ["Si–N 2.43"]}, {"between": ["intermediate 8", "an adduct"], "is_a_saddle": true, "energy_kJ_per_mol": -5.8, "changing_bonds_ang": ["O–H 1.22", "O–H 1.20"]}, {"between": ["the products' complex", "intermediate 8"], "is_a_saddle": true, "energy_kJ_per_mol": -4.9, "changing_bonds_ang": ["Si–N 2.62"]}, {"between": ["the reactants' complex", "an adduct"], "is_a_saddle": true, "energy_kJ_per_mol": 25.3, "changing_bonds_ang": ["Si–O 2.66"]}]}, "starts_in_the_search": 9230, "series": ["Si(NH₂)₃ bound to N, in which what changes is the group that leaves", "Si(NH₂)₃–NHSi(OH)₃ with each etchant"], "structures_ang": {"the separate cluster": ["N 1.763 0.544 -0.023", "Si 0.599 -0.499 -0.801", "N 1.104 -2.065 -0.318", "N 0.440 -0.569 -2.503", "N -0.921 0.136 -0.244", "Si -1.335 0.807 1.272", "O -2.406 -0.082 2.153", "O -2.198 2.204 1.144", "O 0.063 1.005 2.107", "H 2.720 0.196 0.034", "H 1.791 1.512 -0.347", "H 1.429 -2.224 0.634", "H 0.610 -2.883 -0.667", "H 1.165 -1.007 -3.067", "H -0.014 0.184 -3.014", "H -1.711 -0.051 -0.864", "H -2.151 -0.990 2.373", "H -1.815 2.913 0.607", "H 0.865 0.871 1.525"], "the reactants' complex": ["N -0.159 -1.839 -3.431", "Si 0.050 -0.994 -1.979", "N -0.624 -2.137 -0.726", "N 1.609 -0.693 -1.288", "N -0.818 0.467 -2.038", "Si -0.931 1.838 -0.996", "O -1.755 1.486 0.387", "O -1.742 2.982 -1.817", "O 0.562 2.397 -0.595", "O -2.594 5.062 -0.318", "O -0.682 -0.587 1.624", "P 0.646 -0.272 2.289", "O 0.479 0.869 3.377", "O 1.589 0.435 1.193", "O 1.357 -1.426 2.930", "O 1.304 -4.138 -0.457", "O -1.001 2.927 2.610", "O 2.935 -2.945 1.352", "H -0.031 -1.368 -4.324", "H 0.085 -2.826 -3.501", "H -1.555 -2.493 -0.969", "H 0.009 -2.967 -0.587", "H 2.199 -1.520 -1.171", "H 2.162 0.015 -1.777", "H -1.600 0.422 -2.696", "H -1.441 0.668 0.876", "H -2.073 3.760 -1.298", "H 1.008 1.954 0.153", "H -3.436 4.855 0.117", "H -1.968 5.190 0.414", "H -0.700 -1.655 0.203", "H -0.087 1.656 3.102", "H 1.629 -0.061 0.309", "H 1.010 -4.991 -0.105", "H 1.911 -3.763 0.234", "H -1.742 3.094 3.212", "H -1.405 2.538 1.799", "H 3.427 -3.546 1.931", "H 2.372 -2.396 1.961"], "saddle 1": ["N -0.715 -2.337 1.119", "Si -1.332 -1.423 -0.178", "N -3.007 -2.333 -0.247", "N -0.942 -1.750 -1.825", "N -1.879 0.130 0.300", "Si -1.540 1.751 -0.134", "O -1.227 2.662 1.187", "O -2.815 2.558 -0.789", "O -0.309 1.740 -1.224", "O 0.978 1.798 2.534", "O 2.653 -2.136 0.074", "P 2.147 -0.653 0.307", "O 1.832 -0.675 1.880", "O 3.246 0.323 0.006", "O 0.846 -0.432 -0.442", "O 2.826 2.851 0.933", "O 1.397 3.921 -1.205", "O 1.133 -3.654 -1.444", "H -0.746 -3.354 1.081", "H 0.114 -2.016 1.613", "H -3.496 -2.293 0.654", "H -2.912 -3.330 -0.476", "H -0.275 -1.130 -2.278", "H -1.705 -1.972 -2.466", "H -2.494 0.072 1.116", "H -0.465 2.368 1.748", "H -3.229 2.178 -1.577", "H 0.312 0.974 -1.045", "H 1.681 2.287 2.012", "H 1.083 2.077 3.457", "H -3.646 -1.933 -0.945", "H 1.493 0.206 2.209", "H 2.062 -2.716 -0.505", "H 2.345 3.306 0.204", "H 0.743 3.186 -1.267", "H 0.871 4.706 -0.990", "H 3.049 1.960 0.561", "H 0.354 -3.078 -1.669", "H 1.570 -3.836 -2.289"], "intermediate 1": ["N -0.560 -0.624 2.381", "Si -0.656 -1.178 0.732", "N -2.320 -2.206 1.260", "N 0.177 -2.700 0.342", "N -1.603 -0.337 -0.454", "Si -1.305 1.154 -1.245", "O -2.691 1.546 -2.059", "O -0.180 1.118 -2.433", "O -0.880 2.342 -0.188", "O 2.208 2.296 -2.188", "O 2.866 -0.362 -1.141", "P 2.315 -0.379 0.346", "O 2.547 -1.826 0.926", "O 3.018 0.671 1.131", "O 0.782 -0.204 0.251", "O 1.746 3.108 0.411", "O -1.797 1.897 2.287", "O 1.210 -1.181 -2.971", "H -1.018 -1.151 3.122", "H 0.349 -0.304 2.712", "H -3.057 -1.592 1.623", "H -2.144 -2.908 1.986", "H -0.216 -3.557 0.733", "H 0.294 -2.858 -0.662", "H -2.541 -0.691 -0.628", "H -3.516 1.581 -1.553", "H 0.681 1.617 -2.329", "H -1.241 2.253 0.738", "H 2.683 1.467 -1.989", "H 2.128 2.725 -1.300", "H -2.727 -2.713 0.468", "H 1.663 -2.378 0.763", "H 2.253 -0.787 -1.830", "H 0.815 2.828 0.262", "H -1.380 0.997 2.403", "H -1.376 2.460 2.955", "H 2.192 2.311 0.772", "H 0.714 -1.994 -2.792", "H 0.568 -0.442 -2.841"], "saddle 2": ["N -1.346 -2.274 0.996", "Si -1.156 -1.176 -0.310", "N -2.764 -2.090 -1.165", "N -0.184 -1.699 -1.716", "N -1.979 0.347 -0.468", "Si -1.531 1.922 0.011", "O -1.402 2.168 1.626", "O -2.822 2.834 -0.487", "O -0.157 2.484 -0.702", "O 1.027 2.324 2.875", "O 2.045 -2.088 1.033", "P 1.673 -0.597 1.009", "O 1.622 -0.223 2.551", "O 2.652 0.278 0.264", "O 0.247 -0.377 0.442", "O 2.261 2.993 0.616", "O 1.497 0.898 -2.128", "O 1.514 -3.434 -0.894", "H -2.118 -2.924 1.105", "H -0.795 -2.194 1.844", "H -3.604 -2.017 -0.582", "H -2.606 -3.092 -1.316", "H -0.702 -2.033 -2.529", "H 0.424 -0.942 -2.045", "H -2.903 0.325 -0.895", "H -0.525 2.217 2.072", "H -2.845 3.762 -0.212", "H 0.357 1.893 -1.311", "H 1.196 2.828 3.684", "H 1.577 2.727 2.146", "H -3.010 -1.695 -2.078", "H 1.412 0.740 2.742", "H 1.835 -2.781 0.074", "H 1.399 3.020 0.146", "H 2.097 1.370 -2.724", "H 2.034 0.670 -1.327", "H 2.535 2.053 0.486", "H 0.777 -2.753 -1.326", "H 2.266 -3.466 -1.508"], "intermediate 2": ["N 1.987 0.049 1.688", "Si 0.995 -0.976 0.729", "N 1.457 -2.493 1.955", "N 1.779 -1.970 -0.643", "N -0.677 -1.325 0.975", "Si -2.009 -0.563 0.210", "O -3.287 -1.483 0.693", "O -1.965 -0.606 -1.438", "O -2.226 0.987 0.713", "O -0.228 1.946 2.452", "O 2.067 0.198 -2.445", "P 1.017 0.998 -1.727", "O 0.596 0.292 -0.387", "O 1.689 2.374 -1.282", "O -0.277 1.265 -2.482", "O -0.496 -2.918 -2.124", "O -1.933 2.901 -1.154", "O 0.210 3.772 0.391", "H 2.589 -0.287 2.436", "H 0.500 1.295 2.351", "H 2.466 -2.664 2.030", "H 1.032 -3.383 1.674", "H 1.029 -2.484 -1.157", "H 2.179 -1.323 -1.354", "H -0.939 -2.060 1.629", "H -4.177 -1.189 0.452", "H 1.130 -2.309 2.910", "H -2.210 1.713 0.034", "H 0.110 3.186 1.181", "H 1.137 2.927 -0.641", "H -1.402 0.078 -1.891", "H 2.502 -2.646 -0.379", "H -0.971 1.563 1.934", "H -0.310 -2.928 -3.075", "H -1.065 -2.127 -1.986", "H -1.359 2.370 -1.772", "H -2.666 3.254 -1.680", "H 2.362 0.898 1.271", "H -0.639 3.668 -0.090"], "saddle 3": ["N -0.181 -1.073 -1.346", "Si 0.829 0.008 -0.073", "N 1.943 0.948 1.227", "N 2.232 -0.113 -1.206", "N -0.201 1.362 -0.246", "Si -1.347 1.835 -1.449", "O -1.513 3.452 -1.171", "O -2.848 1.184 -1.112", "O -0.875 1.388 -2.910", "O 1.515 1.178 -3.254", "O -1.177 -2.494 2.233", "P -0.090 -1.476 2.436", "O 0.618 -1.227 1.019", "O 0.980 -1.776 3.444", "O -0.717 -0.053 2.803", "O 3.485 -1.045 2.707", "O -3.011 0.544 1.623", "O -2.545 -2.220 -0.090", "H -0.386 -0.605 -2.238", "H -1.087 -1.384 -0.941", "H 2.430 1.767 0.849", "H 1.383 1.286 2.018", "H 1.928 0.506 -2.238", "H 3.118 0.276 -0.871", "H -2.966 0.726 0.657", "H -2.081 -2.365 0.776", "H -3.130 0.419 -1.636", "H 0.312 -1.942 -1.574", "H 0.327 1.304 -3.131", "H 1.677 0.649 -4.050", "H 2.654 0.317 1.644", "H -2.258 3.913 -1.585", "H -3.602 -0.221 1.704", "H 3.855 -1.760 2.168", "H 2.597 -1.378 3.000", "H -0.083 2.084 0.464", "H -1.578 0.163 2.329", "H 2.441 -1.069 -1.513", "H -2.652 -3.105 -0.468"], "intermediate 3": ["N 0.097 1.403 1.638", "Si -0.047 -0.375 0.828", "N -1.464 -0.681 1.985", "N -0.423 -2.102 0.024", "N 1.554 -0.796 1.263", "Si 2.840 -1.396 0.275", "O 2.228 -1.649 -1.222", "O 3.502 -2.787 0.835", "O 4.092 -0.347 0.299", "O -3.532 0.427 0.528", "O 1.329 0.598 -2.249", "P -0.170 0.866 -2.051", "O -0.507 0.345 -0.553", "O -0.515 2.346 -2.027", "O -1.047 0.028 -2.967", "O 3.041 1.941 -0.694", "O -2.841 -1.317 -1.519", "O -2.076 2.772 0.137", "H 0.229 1.444 2.655", "H -0.724 1.983 1.396", "H -1.668 -1.670 2.171", "H -2.338 -0.273 1.531", "H -1.346 -2.100 -0.443", "H 0.273 -2.278 -0.713", "H 1.913 -0.295 2.079", "H 1.895 -0.826 -1.704", "H -1.374 -0.231 2.903", "H 3.852 0.557 -0.039", "H -3.392 -0.136 -0.270", "H -1.525 2.687 -0.692", "H 2.910 -3.513 1.082", "H -0.383 -2.906 0.658", "H -3.110 1.293 0.317", "H 3.604 2.514 -1.236", "H 2.391 1.526 -1.330", "H -3.479 -1.762 -2.096", "H -2.215 -0.825 -2.127", "H 0.903 1.885 1.225", "H -2.474 3.653 0.104"], "saddle 4": ["N -0.041 1.297 1.785", "Si -0.087 -0.439 0.908", "N -1.251 -0.963 2.308", "N -0.813 -1.939 -0.057", "N 1.436 -1.060 1.379", "Si 2.874 -1.201 0.440", "O 2.469 -1.506 -1.111", "O 3.803 -2.417 1.040", "O 3.861 0.101 0.559", "O -2.992 0.335 0.531", "O 1.437 0.508 -2.512", "P -0.038 0.523 -2.097", "O 0.020 0.438 -0.477", "O -0.753 1.826 -2.391", "O -0.780 -0.727 -2.566", "O 2.943 2.127 -0.981", "O -3.381 -0.858 -1.942", "O -1.870 2.779 -0.125", "H -0.066 1.328 2.810", "H -0.784 1.918 1.428", "H -1.329 -1.981 2.415", "H -2.190 -0.604 2.057", "H -1.818 -2.099 0.072", "H -0.699 -1.778 -1.080", "H 1.588 -1.125 2.388", "H 2.135 -0.760 -1.692", "H -1.012 -0.596 3.236", "H 3.590 0.899 0.031", "H -3.196 -0.086 -0.338", "H -1.466 2.501 -0.994", "H 3.369 -3.259 1.242", "H -0.339 -2.813 0.192", "H -2.730 1.256 0.303", "H 3.618 2.564 -1.521", "H 2.391 1.597 -1.621", "H -3.899 -0.315 -2.553", "H -2.437 -0.781 -2.256", "H 0.839 1.745 1.506", "H -2.403 3.565 -0.314"], "intermediate 4": ["N -0.066 1.167 1.792", "Si -0.450 -0.485 0.829", "N -1.319 -1.206 2.427", "N -1.119 -2.014 -0.145", "N 1.082 -1.246 1.281", "Si 2.601 -0.844 0.617", "O 2.810 -1.252 -0.960", "O 3.776 -1.633 1.475", "O 2.920 0.760 0.827", "O -2.162 0.302 0.487", "O 1.456 0.287 -2.691", "P 0.031 0.438 -2.141", "O 0.202 0.256 -0.559", "O -0.541 1.834 -2.369", "O -0.903 -0.678 -2.625", "O 3.057 2.119 -1.527", "O -3.376 -0.489 -1.696", "O -1.696 2.750 -0.215", "H -0.247 1.168 2.800", "H -0.536 1.994 1.404", "H -1.340 -2.232 2.431", "H -2.291 -0.895 2.522", "H -2.092 -2.289 0.025", "H -1.037 -1.804 -1.161", "H 1.105 -1.877 2.080", "H 2.303 -0.726 -1.642", "H -0.839 -0.941 3.294", "H 3.034 1.299 0.002", "H -2.701 -0.053 -0.295", "H -1.269 2.484 -1.093", "H 3.716 -2.598 1.536", "H -0.536 -2.832 0.047", "H -2.086 1.292 0.266", "H 3.930 2.090 -1.946", "H 2.492 1.484 -2.049", "H -3.879 0.254 -2.060", "H -2.514 -0.514 -2.208", "H 0.943 1.326 1.673", "H -2.459 3.305 -0.432"], "saddle 5": ["N 2.232 0.261 0.814", "Si 0.450 -0.580 0.841", "N 0.774 -0.968 2.756", "N 1.333 -2.277 0.477", "N -1.186 -1.291 0.954", "Si -2.568 -0.666 0.184", "O -3.830 -1.577 0.725", "O -2.599 -0.686 -1.455", "O -2.760 0.914 0.667", "O -0.092 1.077 1.368", "O 1.277 -0.296 -3.150", "P 0.577 0.580 -2.121", "O 0.313 -0.320 -0.841", "O 1.463 1.759 -1.674", "O -0.818 1.035 -2.584", "O 2.892 -2.034 -1.948", "O -2.068 2.833 -1.126", "O 0.338 3.110 0.132", "H 3.024 -0.383 0.720", "H 2.429 0.843 1.633", "H 1.751 -0.919 3.064", "H 0.439 -1.897 3.034", "H 0.618 -2.995 0.332", "H 1.888 -2.234 -0.403", "H -1.373 -1.982 1.678", "H -4.718 -1.358 0.408", "H 0.259 -0.294 3.329", "H -2.684 1.633 -0.009", "H 0.160 2.108 0.791", "H 0.850 2.669 -0.659", "H -1.959 -0.080 -1.922", "H 1.961 -2.637 1.203", "H -1.075 1.104 1.404", "H 2.927 -2.835 -2.491", "H 2.301 -1.399 -2.450", "H -1.607 2.204 -1.765", "H -2.629 3.415 -1.658", "H 2.266 0.887 -0.008", "H -0.558 3.276 -0.252"], "intermediate 5": ["N -1.401 0.956 1.568", "Si 0.260 0.178 0.826", "N -0.481 -1.563 1.303", "N 0.752 2.026 0.366", "N 1.744 -0.526 0.109", "Si 2.174 -0.631 -1.521", "O 2.048 0.807 -2.333", "O 3.772 -1.041 -1.535", "O 1.297 -1.689 -2.439", "O -2.016 2.919 -0.566", "O -2.124 -1.778 -1.056", "P -1.734 -0.410 -1.582", "O -1.096 -0.558 -3.053", "O -2.841 0.602 -1.699", "O -0.542 0.158 -0.741", "O -0.168 -3.638 -1.343", "O 0.920 0.341 2.431", "O -0.061 2.091 4.234", "H -1.750 1.721 0.969", "H -2.175 0.290 1.639", "H -0.889 -1.602 2.240", "H 0.262 -2.265 1.276", "H 1.219 2.513 1.136", "H -0.046 2.602 0.068", "H 2.452 -0.863 0.758", "H 1.189 1.015 -2.732", "H 4.180 -1.239 -2.390", "H 0.877 -2.482 -2.003", "H -2.749 3.544 -0.476", "H -2.388 2.132 -1.046", "H -1.200 -1.864 0.625", "H -0.219 -1.020 -3.015", "H 1.405 2.012 -0.424", "H -0.958 -3.039 -1.272", "H 0.383 1.427 3.646", "H 1.880 0.240 2.487", "H -0.411 -4.312 -1.995", "H -0.296 1.599 5.034", "H -1.270 1.348 2.508"], "saddle 6": ["N -0.914 1.732 0.053", "Si 0.273 0.688 1.143", "N 1.586 -0.564 1.800", "N 1.677 1.364 0.058", "N -1.025 -0.425 1.482", "Si -1.218 -2.065 1.932", "O -0.849 -3.156 0.783", "O -0.216 -2.323 3.218", "O -2.798 -2.316 2.326", "O 0.464 1.803 2.368", "O -0.033 -1.438 -3.499", "P -0.624 -1.053 -2.021", "O 0.576 -0.735 -1.124", "O -1.516 0.175 -2.197", "O -1.366 -2.312 -1.607", "O -0.388 2.251 -3.486", "O 1.946 -2.792 -0.144", "O 0.811 3.656 -1.489", "H -1.221 1.201 -0.797", "H -1.760 1.985 0.573", "H 2.440 -0.096 2.117", "H 1.874 -1.295 1.125", "H 2.575 1.450 0.542", "H 1.479 2.288 -0.366", "H 0.455 4.553 -1.408", "H 1.202 -3.266 0.270", "H 1.222 -1.077 2.616", "H -3.191 -1.767 3.021", "H 0.046 -3.230 3.436", "H -1.937 -0.057 1.208", "H 0.439 -0.699 -3.916", "H 1.782 0.701 -0.724", "H -0.142 1.723 3.117", "H -0.839 1.482 -3.039", "H -1.077 2.687 -4.008", "H 1.476 -2.067 -0.642", "H -1.053 -2.867 -0.171", "H -0.508 2.613 -0.288", "H 0.350 3.245 -2.265"], "intermediate 6": ["N -0.975 0.992 1.852", "Si -1.526 0.334 0.127", "N -1.258 -1.400 0.694", "N -2.173 -0.413 -1.573", "N -0.235 1.112 -0.683", "Si 1.337 1.710 -0.268", "O 1.825 0.997 1.126", "O 1.361 3.333 -0.063", "O 2.351 1.393 -1.509", "O -3.025 0.947 0.482", "O 2.964 -3.463 -0.819", "P 1.967 -2.178 -0.647", "O 2.302 -1.537 0.705", "O 0.583 -2.799 -0.698", "O 2.249 -1.230 -1.816", "O 0.640 -1.768 2.816", "O -0.824 3.930 1.500", "O 0.048 -0.902 -3.354", "H -1.549 0.624 2.617", "H -1.061 2.022 1.880", "H -0.603 -1.948 0.052", "H -2.135 -1.931 0.746", "H -1.400 -0.770 -2.174", "H -2.645 0.301 -2.140", "H -0.014 -1.669 -3.941", "H 2.040 0.019 1.013", "H -0.794 -1.493 1.620", "H 2.405 0.407 -1.691", "H 0.619 3.692 0.479", "H -0.335 1.120 -1.699", "H 3.902 -3.214 -0.807", "H -2.854 -1.173 -1.464", "H -3.750 0.850 -0.151", "H 1.299 -1.779 2.070", "H 0.652 -2.666 3.179", "H -1.573 4.316 1.019", "H -0.696 4.507 2.270", "H 0.010 0.783 2.065", "H 0.870 -1.057 -2.814"], "saddle 7": ["N -0.960 0.970 1.874", "Si -1.517 0.290 0.144", "N -1.260 -1.399 0.661", "N -2.181 -0.409 -1.589", "N -0.232 1.099 -0.673", "Si 1.321 1.733 -0.273", "O 1.846 1.057 1.127", "O 1.324 3.360 -0.086", "O 2.342 1.435 -1.518", "O -2.994 0.994 0.465", "O 2.769 -3.518 -0.783", "P 1.959 -2.128 -0.606", "O 2.314 -1.511 0.735", "O 0.498 -2.657 -0.627", "O 2.261 -1.237 -1.797", "O 0.713 -1.781 2.941", "O -0.848 3.929 1.503", "O 0.062 -0.915 -3.388", "H -1.545 0.607 2.632", "H -1.040 2.000 1.899", "H -0.297 -2.053 -0.055", "H -2.089 -1.990 0.559", "H -1.410 -0.773 -2.184", "H -2.637 0.318 -2.151", "H 0.005 -1.693 -3.961", "H 2.060 0.082 1.043", "H -0.918 -1.523 1.621", "H 2.412 0.459 -1.706", "H 0.583 3.710 0.461", "H -0.350 1.125 -1.686", "H 3.723 -3.393 -0.914", "H -2.872 -1.160 -1.490", "H -3.708 0.911 -0.182", "H 1.316 -1.764 2.157", "H 0.798 -2.675 3.302", "H -1.619 4.285 1.033", "H -0.722 4.524 2.260", "H 0.018 0.751 2.099", "H 0.876 -1.060 -2.843"], "intermediate 7": ["N -1.039 0.475 3.630", "Si -0.574 0.193 2.009", "N -2.375 -0.481 1.601", "N 1.211 0.960 2.397", "N 0.153 -1.311 1.503", "Si 1.292 -1.650 0.276", "O 2.068 -0.291 -0.182", "O 2.526 -2.614 0.804", "O 0.493 -2.386 -0.955", "O -0.818 1.339 0.805", "O -0.247 0.135 -3.834", "P -0.190 1.160 -2.743", "O -1.361 0.838 -1.707", "O -0.550 2.617 -3.334", "O 1.111 1.360 -2.008", "O -2.216 -1.761 -1.122", "O 1.199 -2.117 -3.497", "O 0.982 3.186 0.005", "H -0.425 0.861 4.341", "H -1.955 0.250 4.005", "H -2.407 -0.893 0.652", "H -2.684 -1.217 2.243", "H 1.194 1.949 2.666", "H 1.821 0.877 1.574", "H 1.835 3.248 0.460", "H 1.675 0.303 -0.882", "H -3.087 0.256 1.637", "H 0.847 -2.342 -1.888", "H 1.143 2.599 -0.776", "H -0.403 -2.129 1.761", "H -1.168 1.052 -0.740", "H 1.673 0.452 3.157", "H -1.344 2.628 -3.895", "H -0.144 2.052 0.668", "H -1.295 -2.095 -1.037", "H 0.702 -1.272 -3.667", "H 2.132 -1.897 -3.640", "H 2.303 -3.463 1.211", "H -2.075 -0.870 -1.499"], "saddle 8": ["N 0.917 -0.455 3.183", "Si -0.291 -0.527 1.961", "N -0.715 -2.363 2.539", "N 0.169 1.316 1.438", "N 0.241 -1.119 0.335", "Si 1.989 -1.278 0.006", "O 2.529 0.228 -0.264", "O 2.212 -2.343 -1.190", "O 2.747 -1.907 1.311", "O -1.891 -0.174 2.086", "O -0.204 0.384 -3.797", "P -0.215 1.268 -2.417", "O -1.076 2.482 -2.648", "O -0.888 0.263 -1.435", "O 1.221 1.556 -2.034", "O -1.839 3.801 -0.409", "O -2.948 1.312 0.129", "O 1.306 -1.956 -3.651", "H 1.354 0.421 3.459", "H 0.929 -1.111 3.962", "H 0.092 -2.997 2.554", "H -1.112 -2.372 3.485", "H 0.019 1.967 2.215", "H -0.403 1.664 0.663", "H -0.201 -2.022 0.127", "H 2.047 0.770 -0.973", "H -1.423 -2.800 1.939", "H 2.454 -1.505 2.155", "H 0.729 -2.688 -3.922", "H -0.293 -0.379 -0.606", "H 0.095 0.894 -4.569", "H 1.147 1.421 1.141", "H -2.360 0.898 -0.542", "H -1.540 3.394 -1.265", "H -2.415 4.537 -0.664", "H -2.692 2.262 0.078", "H -2.300 0.480 1.455", "H 1.861 -2.174 -2.112", "H 0.747 -1.150 -3.722"], "intermediate 8": ["N 0.946 -0.394 3.175", "Si -0.297 -0.528 2.010", "N -0.694 -2.327 2.673", "N 0.151 1.254 1.338", "N 0.198 -1.234 0.373", "Si 1.975 -1.379 -0.020", "O 2.466 0.130 -0.280", "O 2.126 -2.428 -1.232", "O 2.703 -2.047 1.274", "O -1.897 -0.185 2.093", "O -0.138 0.535 -3.803", "P -0.142 1.381 -2.386", "O -0.884 2.678 -2.634", "O -0.871 0.421 -1.444", "O 1.320 1.583 -1.995", "O -1.996 3.804 -0.439", "O -2.954 1.241 0.096", "O 1.287 -1.854 -3.665", "H 1.421 0.485 3.367", "H 1.010 -1.016 3.978", "H 0.113 -2.961 2.700", "H -1.062 -2.286 3.631", "H -0.138 1.977 2.004", "H -0.324 1.461 0.452", "H -0.242 -2.151 0.224", "H 2.006 0.718 -1.000", "H -1.421 -2.793 2.119", "H 2.506 -1.610 2.125", "H 0.698 -2.548 -3.998", "H -0.228 -0.616 -0.395", "H 0.230 1.046 -4.543", "H 1.153 1.387 1.159", "H -2.312 0.891 -0.574", "H -1.585 3.438 -1.270", "H -2.607 4.492 -0.739", "H -2.772 2.208 0.062", "H -2.308 0.446 1.435", "H 1.804 -2.198 -2.155", "H 0.760 -1.022 -3.719"], "saddle 9": ["N 2.234 -2.634 -0.859", "Si 0.965 -1.524 -0.651", "N 0.179 -2.046 -2.369", "N -0.571 -1.992 0.142", "N 1.755 -0.920 1.087", "Si 1.244 0.616 1.887", "O 1.661 1.742 0.803", "O 2.139 0.791 3.236", "O -0.332 0.524 2.209", "O 0.953 0.035 -1.244", "O -1.923 1.620 0.583", "P -2.479 0.966 -0.688", "O -3.774 1.533 -1.180", "O -1.398 1.228 -1.879", "O -2.533 -0.578 -0.507", "O -0.399 3.778 -2.410", "O -1.171 -1.923 3.219", "O -0.086 3.591 0.354", "H 2.307 -3.257 -1.658", "H 2.978 -2.794 -0.187", "H -0.687 -1.532 -2.563", "H 0.814 -1.834 -3.146", "H -1.565 -1.210 -0.175", "H -0.891 -2.913 -0.173", "H 2.770 -0.851 0.928", "H 1.354 0.748 -0.701", "H -0.050 -3.044 -2.443", "H -1.015 0.921 1.539", "H 1.038 2.533 0.626", "H 1.668 -1.701 1.751", "H -0.858 2.971 0.445", "H -0.577 -2.039 1.168", "H -0.856 2.911 -2.326", "H -0.518 0.806 -1.699", "H -1.086 4.399 -2.693", "H -2.133 -2.020 3.170", "H -1.000 -0.987 2.978", "H 1.938 0.274 4.032", "H -0.095 3.814 -0.605"], "intermediate 9": ["N 2.306 -2.487 -0.993", "Si 0.944 -1.514 -0.668", "N 0.116 -2.047 -2.363", "N -0.490 -2.054 0.184", "N 1.800 -0.891 1.055", "Si 1.244 0.595 1.900", "O 1.609 1.753 0.824", "O 2.021 0.695 3.328", "O -0.324 0.476 2.253", "O 0.847 0.063 -1.235", "O -1.998 1.587 0.674", "P -2.591 0.958 -0.578", "O -3.902 1.487 -1.048", "O -1.536 1.136 -1.787", "O -2.705 -0.614 -0.361", "O -0.603 3.751 -2.345", "O -1.471 -1.794 3.408", "O -0.171 3.589 0.407", "H 2.374 -3.096 -1.803", "H 3.079 -2.632 -0.350", "H -0.786 -1.580 -2.505", "H 0.700 -1.789 -3.166", "H -1.841 -1.103 -0.115", "H -0.875 -2.937 -0.156", "H 2.800 -0.768 0.843", "H 1.259 0.775 -0.702", "H -0.061 -3.055 -2.441", "H -1.016 0.875 1.616", "H 0.974 2.536 0.672", "H 1.782 -1.690 1.702", "H -0.933 2.966 0.524", "H -0.459 -2.115 1.201", "H -0.978 2.847 -2.275", "H -0.635 0.746 -1.599", "H 0.164 3.658 -2.930", "H -2.339 -1.876 2.985", "H -1.100 -0.963 3.042", "H 2.989 0.730 3.360", "H -0.192 3.783 -0.558"], "saddle 10": ["N 2.233 -2.748 -0.551", "Si 0.874 -1.747 -0.565", "N 0.227 -2.181 -2.244", "N -0.504 -2.117 0.409", "N 1.992 -1.156 1.961", "Si 1.329 0.326 2.534", "O 1.650 1.389 1.328", "O 2.030 0.934 3.892", "O -0.263 0.080 2.773", "O 0.986 -0.123 -0.778", "O -1.908 1.401 1.223", "P -2.470 0.983 -0.119", "O -3.703 1.660 -0.603", "O -1.324 1.227 -1.247", "O -2.703 -0.593 -0.141", "O -1.663 -0.456 -3.458", "O -0.303 3.839 -1.575", "O -0.033 3.401 1.174", "H 2.675 -3.051 -1.417", "H 2.859 -2.827 0.244", "H -0.520 -1.540 -2.610", "H 0.970 -2.167 -2.954", "H -1.886 -1.164 0.053", "H -0.809 -3.093 0.376", "H 3.003 -1.159 1.813", "H 1.360 0.463 -0.067", "H -0.168 -3.130 -2.273", "H -0.922 0.541 2.171", "H 1.090 2.226 1.263", "H 1.749 -1.995 2.490", "H -0.804 2.784 1.231", "H -0.443 -1.839 1.390", "H -2.559 -0.825 -3.456", "H -0.457 0.777 -1.055", "H -1.679 0.248 -2.776", "H -0.754 2.968 -1.592", "H -0.987 4.481 -1.821", "H 1.894 0.475 4.735", "H -0.059 3.707 0.239"], "the products' complex": ["N 1.567 1.948 -2.058", "Si -0.056 1.646 -0.973", "N -1.675 1.405 0.065", "N -0.766 2.995 -1.747", "N 1.817 -1.728 1.677", "Si 2.834 -1.163 0.285", "O 4.228 -1.989 0.322", "O 3.205 0.388 0.560", "O 2.002 -1.445 -1.067", "O 0.914 1.782 0.392", "O -1.816 -1.696 -0.763", "P -1.643 -2.144 0.694", "O -0.418 -3.010 0.922", "O -2.886 -3.155 1.025", "O -1.756 -0.959 1.654", "O -3.731 -0.005 -1.614", "O 0.234 0.439 2.652", "O -0.093 0.090 -1.576", "H 1.362 1.920 -3.062", "H 1.997 2.859 -1.869", "H -1.667 0.582 0.703", "H -1.885 2.225 0.641", "H -1.705 3.329 -1.550", "H 2.444 1.030 0.524", "H 0.962 -2.299 1.367", "H 4.259 -2.927 0.077", "H -2.492 1.247 -0.545", "H 1.201 -0.888 -1.302", "H -0.802 -0.559 -1.271", "H 2.343 -2.292 2.355", "H 1.410 -0.924 2.204", "H -0.309 3.566 -2.451", "H 0.565 1.446 1.255", "H -4.570 -0.185 -1.166", "H -3.104 -0.701 -1.281", "H 0.044 0.777 3.539", "H -0.555 -0.115 2.377", "H 2.297 1.248 -1.901", "H -3.753 -2.735 0.906"], "saddle 11": ["N 0.832 -1.588 1.562", "Si 1.439 -0.837 0.033", "N 2.916 0.048 0.602", "N 1.935 -2.005 -1.051", "N 0.370 0.377 -0.417", "Si -0.469 0.823 -1.854", "O 0.686 1.269 -2.941", "O -1.310 -0.405 -2.530", "O -1.435 2.066 -1.441", "O -1.206 -2.529 -0.209", "O -2.086 1.864 1.076", "P -2.112 0.572 1.882", "O -0.791 0.268 2.596", "O -3.137 0.809 3.137", "O -2.639 -0.620 1.086", "O 1.549 1.638 2.543", "O 3.329 1.320 -1.913", "O -3.719 -0.488 -1.348", "H 0.250 -2.402 1.316", "H 1.560 -1.902 2.216", "H 3.269 0.612 -0.208", "H 3.685 -0.532 0.959", "H 1.313 -2.737 -1.387", "H 2.744 -1.872 -1.656", "H 0.172 1.039 0.339", "H 0.474 1.312 -3.885", "H -2.241 -0.503 -2.183", "H -1.756 2.031 -0.482", "H -1.736 -1.836 0.265", "H -1.214 -2.239 -1.134", "H 2.626 0.719 1.355", "H 0.175 -0.903 2.070", "H -4.032 1.044 2.845", "H 1.420 2.550 2.244", "H 0.635 1.258 2.617", "H 3.658 2.231 -1.904", "H 2.444 1.374 -2.336", "H -4.213 -1.314 -1.461", "H -3.388 -0.508 -0.405"], "intermediate 10": ["N -0.969 -0.207 -2.108", "Si 0.531 0.150 -0.931", "N 1.448 0.924 -2.490", "N -0.282 1.895 -0.570", "N 2.049 0.774 0.174", "Si 1.907 0.807 1.976", "O 0.684 1.820 2.303", "O 3.269 1.539 2.511", "O 1.803 -0.684 2.570", "O 1.332 -1.302 -1.295", "O -0.359 -2.896 0.210", "P -0.970 -1.741 1.005", "O -2.476 -1.610 0.842", "O -0.538 -1.759 2.485", "O -0.323 -0.385 0.441", "O -1.316 0.606 3.545", "O -3.064 0.746 -0.282", "O -1.399 -3.146 -2.253", "H -1.066 -1.225 -2.273", "H -1.857 0.098 -1.676", "H 0.992 1.736 -2.920", "H 1.510 0.206 -3.219", "H -0.047 2.676 -1.191", "H -1.308 1.804 -0.567", "H 2.372 1.706 -0.118", "H -0.747 -3.617 -2.791", "H 4.121 1.083 2.431", "H -0.933 0.228 -3.034", "H 0.901 -1.164 2.559", "H 0.922 -2.050 -0.809", "H 2.417 1.210 -2.312", "H -0.124 1.436 2.761", "H -3.996 0.769 -0.539", "H -1.127 -0.317 3.217", "H -2.190 0.826 3.188", "H 2.827 0.151 -0.078", "H -2.927 -0.132 0.178", "H -0.045 2.190 0.387", "H -1.020 -3.144 -1.331"], "saddle 12": ["N 0.682 -0.654 -2.478", "Si -0.053 0.081 -0.811", "N -1.726 -0.870 -1.198", "N 1.661 0.930 -0.495", "N -0.747 0.788 0.780", "Si -1.740 2.222 0.737", "O -3.113 1.935 -0.118", "O -0.914 3.554 0.252", "O -2.202 2.631 2.254", "O -0.627 1.478 -1.662", "O 0.338 -2.347 2.253", "P 1.361 -1.945 1.141", "O 0.478 -1.378 -0.048", "O 2.094 -3.166 0.623", "O 2.286 -0.831 1.623", "O 2.818 -2.580 -1.917", "O -1.705 -1.049 2.202", "O 1.276 1.208 3.020", "H -0.004 -1.157 -3.049", "H 1.444 -1.336 -2.290", "H -2.449 -0.681 -0.498", "H -1.591 -1.886 -1.197", "H 2.305 0.899 -1.290", "H 1.558 1.919 -0.255", "H 0.009 0.968 1.460", "H -3.001 1.803 -1.072", "H -2.142 -0.619 -2.100", "H -2.706 1.993 2.780", "H -0.501 3.435 -0.620", "H 1.848 1.964 2.828", "H -0.682 -1.746 2.246", "H 2.135 0.455 0.299", "H -0.792 1.422 -2.613", "H 2.763 -3.383 -2.455", "H 2.580 -2.867 -0.993", "H -1.322 -0.143 1.462", "H -2.392 -1.551 1.738", "H 1.069 0.069 -3.094", "H 1.705 0.437 2.557"]}, "run_times": ["search by a learned potential (OrbMol-v2) plus a model of solvation (39 atoms): 1,016 s on 32 vCPUs (AMD EPYC).", "convergence of saddles, with the descents to their ends, by B3LYP-D4 in C-PCM water, in PySCF, 17 runs (39 atoms): 606 to 2,164 s each on 16 vCPUs (AMD EPYC, Intel Xeon).", "relaxation of the lowest candidates by B3LYP-D4 in C-PCM water, in PySCF, 15 runs (39 atoms): 95 to 1,755 s each on 16 vCPUs (AMD EPYC, Intel Xeon).", "vibrations by B3LYP-D4 in C-PCM water, in PySCF, 48 runs (39 atoms): 913 to 1,851 s each on 32 vCPUs (AMD EPYC, Intel Xeon).", "def2-TZVPD single points in PySCF, in four functionals in SMD water, and in ωB97M-V also in C-PCM and a vacuum, 27 runs (39 atoms): 822 to 1,730 s each on 16 vCPUs (AMD EPYC, Intel Xeon).", "search by a learned potential (OrbMol-v2) plus a model of solvation, 4 runs (12 to 20 atoms): 99 to 636 s each on 16 vCPUs (AMD EPYC, Intel Xeon).", "relaxation of the lowest candidates by B3LYP-D4 in C-PCM water, in PySCF, 3 runs (19 to 20 atoms): 146 to 229 s each on 8 vCPUs (AMD EPYC, Intel Xeon).", "vibrations by B3LYP-D4 in C-PCM water, in PySCF, 3 runs (19 to 20 atoms): 311 to 352 s each on 16 vCPUs (AMD EPYC, Intel Xeon).", "def2-TZVPD single points in PySCF, in four functionals in SMD water, and in ωB97M-V also in C-PCM and a vacuum, 6 runs (3 to 20 atoms): 18 to 464 s each on 4 vCPUs (AMD EPYC, Intel Xeon).", "search by a learned potential (OrbMol-v2) plus a model of solvation, 2 runs (3 to 10 atoms): 10 to 237 s each on 4 vCPUs (AMD EPYC).", "relaxation of the lowest candidates by B3LYP-D4 in C-PCM water, in PySCF, 3 runs (3 to 12 atoms): 17 to 146 s each on 4 vCPUs (AMD EPYC).", "vibrations by B3LYP-D4 in C-PCM water, in PySCF, 3 runs (3 to 12 atoms): 7 to 191 s each on 4 vCPUs (AMD EPYC)."]}